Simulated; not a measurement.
{"formula": "SrMnFeAs2", "space_group": "I-4m2", "property": "relaxed structure and formation energy", "method": {"name": "r²SCAN", "program": "dft", "known_error": "On magnetic metals in our tests, it missed measured formation enthalpies by 0.08 eV per atom and volumes by 2% on average. Its competing phases and elements may have used any of our builds. Put on one zero, their energies agreed within 0.13 meV per atom in nine of ten, but about one magnetic run in fifty ended in another state."}, "notes": ["A learned potential took the relaxation's first steps, and DFT finished it. No distortion of lower symmetry was looked for, except any that an order of spins or orbitals brings, so the crystal may be unstable against one.", "The hull is built from a list of measured and predicted phases of these elements, in the same method. Most of those were relaxed by a learned potential and then loosely by DFT, which in a few left the potential's cell as it was.", "In our tests the cohesive energies of 22 transition metals missed by 0.4 eV per atom on average, and a compound carries its elements' errors in proportion.", "Our list of phases has no other structure of this formula, so none was compared.", "r²SCAN puts the magnetic metals Cr, Fe and Co too low in energy beside many of their compounds, so one that has been made can seem unstable, most of all where that element is among its competing phases. In our tests, the formation energies of CoSb, Co₂P, Zr₂Co, HfCo₂, FeGe, FeSi and Cr₃Si lay about 0.1 to 0.2 eV per atom above measured ones, but those of Pt's alloys with Cr or Fe (CrPt₃, FePt, FePt₃ and Fe₃Pt) lay about as far below.", "r²SCAN can give a metal moments that are too large, or that the real one lacks, and can choose the wrong order."], "caution": "Some of these results are doubtful; see the notes after them.", "structure": {"cell": {"a": 3.996, "c": 13.025}, "sites": [["Sr", "2a", 0, 0, 0], ["Mn", "2c", 0, 0.5, 0.25], ["Fe", "2d", 0, 0.5, 0.75], ["As", "4e", 0, 0, 0.3637]], "relaxed_in": "r²SCAN", "before_relaxation": {"source": "a calculated one from the Alexandria database", "space_group": "I-4m2", "cell": {"a": 4, "c": 12.41}, "sites": [["Sr", "2a", 0, 0, 0], ["Mn", "2c", 0, 0.5, 0.25], ["Fe", "2d", 0, 0.5, 0.75], ["As", "4e", 0, 0, 0.3607]]}}, "values": {"formation_energy_eV_per_atom": -0.747, "energy_above_hull_meV_per_atom": 39, "cohesive_energy_eV_per_atom": 3.83, "band_gap_eV": 0.0, "states_at_fermi_level_per_eV_per_atom": 0.08, "unenhanced_sommerfeld_coefficient_mJ_per_K2_per_mol_of_atoms": 0.19, "density_g_per_cm3": 5.56, "volume_Å3_per_atom": 20.8, "magnetic_order": "antiferromagnetic", "kind_of_order_is_decided_in_this_method": true, "net_moment_μB_per_formula_unit": 0.0, "dimensions_of_bonding": 3, "is_polar": false, "nearest_neighbours_Å": {"Fe–As": 2.49, "Mn–As": 2.49, "Sr–As": 3.34}, "neighbours": {"Sr": "8 As at 3.34 Å [SrAs₈ cube]", "Mn": "4 As at 2.49 Å and 4 Fe at 2.83 Å [MnAs₄ tetrahedron]", "Fe": "4 As at 2.49 Å and 4 Mn at 2.83 Å [FeAs₄ tetrahedron]", "As": "2 Mn at 2.49 Å, 2 Fe at 2.49 Å and 4 Sr at 3.34 Å"}, "shortest_distances_of_other_pairs_Å": {"Sr–Mn": 3.82, "Sr–Fe": 3.82, "Sr–Sr": 4.0, "Mn–Mn": 4.0, "Fe–Fe": 4.0}, "lowest_mixture_of_other_formulas": [{"formula": "SrFe2As2", "space_group": "I4/mmm", "share_of_atoms": 0.5, "formation_energy_eV_per_atom": -0.642, "structure_is_from": "the Materials Project"}, {"formula": "SrMn2As2", "space_group": "P-3m1", "share_of_atoms": 0.5, "formation_energy_eV_per_atom": -0.929, "structure_is_from": "the Materials Project"}], "energy_above_that_mixture_meV_per_atom": 39}, "notes_on_the_results": {"notes": ["The states at the Fermi level are averaged over about 0.1 eV. Its bands overlap so little that this average may be what gives it most of them, so they and the Sommerfeld coefficient are only rough.", "Through its 8 As, Sr shares faces with 4 Sr, edges with 4 Sr, 4 Mn and 4 Fe, and corners with 8 Mn and 8 Fe. Through its 4 As, Mn shares edges with 4 Sr and 4 Fe, and corners with 8 Sr and 4 Mn (Mn–As–Mn 107°). Through its 4 As, Fe shares edges with 4 Sr and 4 Mn, and corners with 8 Sr and 4 Fe (Fe–As–Fe 107°).", "The formation energy is relative to fcc Sr (ferromagnetic in r²SCAN, unlike the real metal; the moments lower that metal by about 8 meV per Sr atom), antiferromagnetic δ-Mn (lower in r²SCAN than its usual form), ferromagnetic bcc Fe and black As (not its usual form).", "In its magnetic order, a distortion strains the crystal by up to 1.5% and shifts atoms by up to 0.08 Å, which is averaged out in the structure that is given.", "Any gap is under 0.05 eV, as the valence and conduction bands touch or nearly do. They are at most 0.01 eV apart.", "Its bands, in r²SCAN, touch or overlap only slightly, and that functional can close a real gap."]}, "run_times": {"relaxation_and_ground_state": ["The learned potential PET-OMat, first guess at the structure, which DFT may not use (5 atoms): 10 s on 4 vCPUs (AMD EPYC).", "r²SCAN single point, 16 runs (spin-polarised): from 11 s (5 atoms, 400 k-points, light settings) to 37 s (5 atoms, 864 k-points) on 4 vCPUs (AMD EPYC), summing to 5.5 min.", "r²SCAN single point, 14 runs (spin-polarised): from 11 s (10 atoms, 256 k-points, light settings) to 49 s (20 atoms, 240 k-points) on 16 vCPUs (AMD EPYC), summing to 5.8 min.", "r²SCAN relaxation, 2 runs (5 atoms, 400 k-points, spin-polarised, 6 steps): 33 to 42 s each on 4 vCPUs (AMD EPYC).", "r²SCAN relaxation, 9 runs (spin-polarised): from 17 s (10 atoms, 243 k-points, 6 steps) to 98 s (20 atoms, 120 k-points, 6 steps) on 16 vCPUs (AMD EPYC), summing to 6.2 min.", "r²SCAN single point with band energies, 2 runs (20 atoms, 240 k-points, spin-polarised): 54 s (bands at 11 k-points) and 2.8 min (bands at 119 k-points) on 16 vCPUs (AMD EPYC).", "Together these used 4.7 vCPU-hours."]}}